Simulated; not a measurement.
{"title": "The residual resistivity of Ta2N (anti-CdI2 type) with Cl on sites of N, 3.0 for each 100 of all its sites, which is 9% of its N sites", "composition, at.%": {"Ta": 66.7, "N": 30.3, "Cl": 3.0}, "the perfect crystal": "Ta2N (anti-CdI2 type), P-3m1 (164)", "series": ["The residual resistivity of Ta2N (anti-CdI2 type) with Cl on sites of N", "The residual resistivity of Ta2N (anti-CdI2 type) with defects, about 3 for each 100 of all the crystal's sites", "The residual resistivity of nitrides with Cl on sites of N, about 3 for each 100 of all the crystal's sites"], "method": "The Kubo–Greenwood formula, summed by our own script on the levels and velocities of plane-wave PAW DFT in VASP 6.6.1, in r²SCAN, PBEsol and LDA, all on structures that PBEsol relaxed at 520 eV on 2×2×2 k-points. Each method has one self-consistent run on each cell, on 8 other inequivalent k-points, at 400 eV, with a Gaussian smearing of 0.1 eV and the PBE PAW datasets N, Cl and Ta. The runs have no spin, and no moments were tried. A periodic cell conducts perfectly by itself, so each one's conductivity, as a mean over directions, was summed with an added scattering rate η of 0.1 to 0.5 eV (a Lorentzian's half width), and fitted to 1/(ρ + aη) + cη. The result is the cells' mean ρ, and the extrapolation is our own. The atoms are at rest, so it leaves out phonons, as well as grain boundaries, surfaces, spin–orbit coupling and localisation beyond the cell.", "structures found by": "Three supercells of different shapes each had 132 Ta and 66 N sites. In each, 6 random N atoms were replaced by Cl. Each cell was shaken and relaxed on the learned potential PET-MAD, and PBEsol then relaxed its atoms and its cell. The disorder is frozen in, and wasn't annealed. We didn't calculate whether the crystal would hold so much, or would hold it in this form, so a real film may instead have other defects, clusters or a second phase.", "our tests": "We compared about 680 of our results with about 3 defects for each 100 sites, in PBEsol, with the dilute limit by another method and program, which they needn't match exactly. In hosts with ample carriers, about 530 defects with no spin gave a median of 0.99 times that limit, with four fifths between 0.78 and 1.22 times, and all between 0.3 and 2.5. Another 70 weak scatterers, whose limit is under 5 µΩ·cm, gave 0.8 to 2.3 times, and 34 that were run with spin 0.2 to 1.9. In semimetals and other hosts with few carriers, 46 gave 0.1 to 3.3 times. That leaves out the cases that we call unresolved and ten whose guests lay in another place, and no larger amount was compared. The functionals share these errors, so their spread is no bound on them.", "lab check": "This method narrowly passed its lab check on crystals. r²SCAN (or PBEsol, for three with moments) was off by a factor of 1.32 on average, where our limit for passing is 1.35, against the measured residual resistivities of 21 crystals with 2 to 26% of vacancies or solutes. It gave 0.6 to 1.3 times the measured value, but 3.5 times for one nitride whose perfect crystal is unstable. It put in the right order all ten pairs that differ only in amount, and whose measured values differ by over 20%. None had interstitials or exchanged atoms, and none was of NiAl, TiN, Ru, Mo, Rh or Ir.", "doubts": ["Some of these results are doubtful; see the notes after them."], "results": {"r²SCAN": {"the residual resistivity, in µΩ·cm": 58.3, "the same from each cell alone, µΩ·cm": [50.3, 63.9, 60.7], "the same from η of 0.2 to 0.6 eV, µΩ·cm": 60.7, "the same for the perfect crystal, which should give zero, µΩ·cm": 1.1, "states at the Fermi level, per eV and atom": 0.42, "the perfect crystal's states there": 0.37}, "PBEsol": {"the residual resistivity, in µΩ·cm": 57.1, "the same from each cell alone, µΩ·cm": [51.7, 61.1, 58.5], "the same from η of 0.2 to 0.6 eV, µΩ·cm": 59.8, "the same for the perfect crystal, which should give zero, µΩ·cm": 1.0, "states at the Fermi level, per eV and atom": 0.43, "the perfect crystal's states there": 0.37}, "LDA": {"the residual resistivity, in µΩ·cm": 57.0, "the same from each cell alone, µΩ·cm": [51.3, 61.1, 58.5], "the same from η of 0.2 to 0.6 eV, µΩ·cm": 59.7, "the same for the perfect crystal, which should give zero, µΩ·cm": 1.0, "states at the Fermi level, per eV and atom": 0.43, "the perfect crystal's states there": 0.38}}, "the methods' range, as % of their mean": 2, "the resistivity over the number of defects for each 100 of all the sites, µΩ·cm": {"r²SCAN": 19, "PBEsol": 19, "LDA": 19}, "each element's rough share of the states at the Fermi level within the atoms' spheres, in r²SCAN, %": {"Ta": 95, "N": 4, "Cl": 1}, "the relaxed cells, in PBEsol": {"density, g/cm³": 15.5, "the perfect crystal's density, g/cm³": 15.8, "swelling over the perfect crystal with as many sites, % by volume (unsure by 0.5 points or more)": 2.4, "the largest principal strain of any cell against the perfect crystal, at equal volumes, % (unsure by up to 2 points)": 1.3, "rms move of the atoms from their sites, Å": 0.14, "shortest and typical distance from an atom of the first element to the nearest of the second, Å": {"Cl–Cl": [2.66, 4.66], "Cl–N": [2.88, 3.06], "Cl–Ta": [2.35, 2.4], "N–N": [2.89, 3.05], "N–Ta": [2.11, 2.15], "Ta–Ta": [2.57, 2.91]}}, "the first cell": {"vectors, Å": [[6.155, -5.341, 9.692], [9.44, 10.765, -0.085], [-7.814, 7.95, 9.735]], "atoms, Å": [["N", -1.55, 2.64, 19.35], ["N", -1.61, 2.62, 9.78], ["N", -1.61, 2.61, 14.57], ["N", -3.15, 5.3, 9.74], ["N", -3.11, 5.28, 14.58], ["N", -4.59, 8.0, 9.66], ["N", 4.7, -2.63, 9.61], ["N", 3.27, 0.04, 4.82], ["N", 3.11, 0.01, 9.65], ["N", 3.06, -0.05, 14.56], ["N", 1.79, 2.78, 4.77], ["N", 1.53, 2.63, 9.73], ["N", 1.5, 2.61, 14.53], ["N", 0.08, 5.41, 4.85], ["N", -0.05, 5.3, 9.75], ["N", -0.02, 5.29, 14.55], ["N", -1.58, 7.97, 9.72], ["N", -1.54, 7.98, 14.56], ["N", -3.06, 10.66, 9.67], ["N", 7.89, -2.59, 9.58], ["N", 6.32, 0.08, 9.6], ["N", 4.76, 2.71, 4.8], ["N", 4.64, 2.67, 9.67], ["N", 4.58, 2.67, 14.56], ["N", 3.13, 5.35, 4.83], ["N", 3.06, 5.3, 9.71], ["N", 3.05, 5.32, 14.54], ["N", 1.47, 7.98, 4.88], ["N", 1.49, 7.98, 9.74], ["N", 1.54, 8.0, 14.54], ["N", 0.0, 10.67, 9.71], ["N", -1.5, 13.34, 9.65], ["N", 9.37, 0.06, 9.62], ["N", 0.02, 10.69, 14.55], ["N", 7.78, 2.72, 9.64], ["N", 6.24, 5.36, 4.8], ["N", 6.18, 5.36, 9.67], ["N", 6.1, 5.32, 14.55], ["N", 4.44, 7.92, 4.89], ["N", 4.53, 7.96, 9.77], ["N", 4.62, 8.01, 14.52], ["N", 2.87, 10.6, 4.89], ["N", 3.02, 10.65, 9.77], ["N", 3.11, 10.7, 14.52], ["N", 1.61, 13.35, 9.67], ["N", 0.07, 16.03, 9.62], ["N", 10.89, 2.71, 9.58], ["N", 9.37, 5.45, 4.78], ["N", 9.26, 5.41, 9.59], ["N", 7.73, 8.04, 9.7], ["N", 7.65, 8.02, 14.52], ["N", 6.21, 10.69, 9.78], ["N", 6.23, 10.7, 14.51], ["N", 4.69, 13.37, 9.73], ["N", 4.71, 13.39, 14.49], ["N", 3.21, 16.02, 9.61], ["N", 11.03, 8.13, 4.79], ["N", 10.93, 8.07, 9.59], ["N", 9.36, 10.73, 9.67], ["N", 9.36, 10.68, 14.47], ["Cl", -1.79, 2.39, 5.27], ["Cl", 7.89, 8.37, 4.5], ["Cl", 6.48, 10.89, 4.3], ["Cl", 11.23, 8.12, 14.04], ["Cl", 12.47, 5.44, 9.6], ["Cl", 9.08, 10.64, 5.26], ["Ta", 0.15, 1.85, 1.06], ["Ta", 1.82, 1.02, 3.54], ["Ta", -1.49, 4.6, 6.15], ["Ta", -0.07, 3.5, 8.53], ["Ta", -1.6, 4.41, 10.97], ["Ta", -0.05, 3.5, 13.34], ["Ta", -1.57, 4.39, 15.79], ["Ta", 0.02, 3.53, 18.13], ["Ta", -3.12, 7.09, 10.95], ["Ta", -1.56, 6.19, 13.34], ["Ta", 4.76, -0.88, 6.07], ["Ta", 6.28, -1.71, 8.4], ["Ta", -4.61, 9.78, 10.91], ["Ta", 4.79, 0.94, 3.57], ["Ta", 4.74, -0.82, 10.77], ["Ta", 0.28, 3.69, 3.54], ["Ta", 3.25, 1.81, 6.06], ["Ta", 4.66, 0.92, 8.42], ["Ta", 3.1, 1.75, 10.94], ["Ta", 4.7, 0.93, 13.28], ["Ta", 3.04, 1.76, 15.78], ["Ta", -1.58, 6.17, 8.5], ["Ta", 1.6, 4.51, 6.1], ["Ta", 3.05, 3.54, 8.47], ["Ta", 1.51, 4.41, 10.96], ["Ta", 3.04, 3.54, 13.32], ["Ta", 1.51, 4.4, 15.76], ["Ta", -3.07, 8.87, 8.45], ["Ta", -0.05, 7.12, 6.14], ["Ta", 1.5, 6.19, 8.52], ["Ta", -0.05, 7.08, 10.97], ["Ta", 1.51, 6.21, 13.33], ["Ta", 0.0, 7.08, 15.76], ["Ta", 1.57, 6.23, 18.11], ["Ta", -1.55, 9.77, 10.93], ["Ta", 0.0, 8.89, 13.33], ["Ta", 6.3, 1.82, 6.04], ["Ta", 7.81, 0.96, 8.38], ["Ta", 4.76, 4.51, 1.14], ["Ta", 6.3, 3.6, 3.55], ["Ta", 7.83, -0.84, 10.85], ["Ta", 3.28, 3.63, 3.53], ["Ta", 6.24, 1.81, 10.88], ["Ta", 1.6, 6.26, 3.56], ["Ta", 4.69, 4.46, 6.06], ["Ta", 6.19, 3.6, 8.43], ["Ta", 4.63, 4.42, 10.91], ["Ta", 6.1, 3.55, 13.29], ["Ta", 4.56, 4.43, 15.79], ["Ta", -0.02, 8.87, 8.51], ["Ta", 2.98, 7.07, 6.15], ["Ta", 4.61, 6.23, 8.47], ["Ta", 3.04, 7.07, 10.96], ["Ta", 4.58, 6.23, 13.3], ["Ta", 3.07, 7.11, 15.75], ["Ta", -1.51, 11.55, 8.44], ["Ta", 1.4, 9.74, 6.14], ["Ta", 3.04, 8.88, 8.52], ["Ta", 1.51, 9.77, 10.97], ["Ta", 3.08, 8.91, 13.31], ["Ta", 1.57, 9.8, 15.75], ["Ta", 3.1, 8.88, 18.11], ["Ta", 0.02, 12.47, 10.91], ["Ta", 1.56, 11.59, 13.31], ["Ta", 6.33, 7.2, 1.11], ["Ta", 7.79, 6.17, 3.49], ["Ta", 9.36, 1.83, 10.85], ["Ta", 4.66, 6.19, 3.55], ["Ta", 7.83, 4.55, 6.02], ["Ta", 9.3, 3.61, 8.38], ["Ta", 7.75, 4.5, 10.87], ["Ta", 2.96, 8.85, 3.6], ["Ta", 6.02, 7.08, 6.1], ["Ta", 7.69, 6.31, 8.4], ["Ta", 6.17, 7.11, 10.93], ["Ta", 7.58, 6.22, 13.28], ["Ta", 6.11, 7.12, 15.76], ["Ta", 1.56, 11.55, 8.47], ["Ta", 4.36, 9.68, 6.16], ["Ta", 6.11, 8.89, 8.63], ["Ta", 4.61, 9.77, 10.97], ["Ta", 6.15, 8.92, 13.28], ["Ta", 4.67, 9.81, 15.73], ["Ta", 0.07, 14.22, 8.43], ["Ta", 2.93, 12.37, 6.1], ["Ta", 4.62, 11.52, 8.61], ["Ta", 3.12, 12.48, 10.95], ["Ta", 4.66, 11.6, 13.3], ["Ta", 3.14, 12.5, 15.7], ["Ta", 4.64, 11.41, 18.01], ["Ta", 1.63, 15.16, 10.87], ["Ta", 3.14, 14.29, 13.31], ["Ta", 8.11, 9.86, 1.15], ["Ta", 9.85, 9.14, 3.29], ["Ta", 10.73, 4.44, 10.88], ["Ta", 5.77, 8.72, 3.41], ["Ta", 9.46, 7.2, 6.04], ["Ta", 10.69, 6.38, 8.24], ["Ta", 9.36, 7.2, 10.83], ["Ta", 10.4, 6.06, 13.15], ["Ta", 7.16, 9.67, 6.42], ["Ta", 9.3, 8.98, 8.43], ["Ta", 7.81, 9.82, 10.92], ["Ta", 9.13, 8.92, 13.23], ["Ta", 7.79, 9.81, 15.72], ["Ta", 3.19, 14.21, 8.41], ["Ta", 5.71, 12.31, 6.39], ["Ta", 7.75, 11.58, 8.5], ["Ta", 6.27, 12.49, 10.92], ["Ta", 7.79, 11.59, 13.27], ["Ta", 6.26, 12.49, 15.71], ["Ta", 7.8, 11.58, 18.1], ["Ta", 4.72, 15.22, 6.09], ["Ta", 6.26, 14.24, 8.48], ["Ta", 4.73, 15.17, 10.9], ["Ta", 6.28, 14.27, 13.27], ["Ta", 12.57, 7.21, 5.97], ["Ta", 14.24, 6.41, 8.25], ["Ta", -6.16, 7.1, 10.86], ["Ta", -4.6, 6.22, 13.34], ["Ta", 12.59, 7.41, 10.89], ["Ta", 8.45, 11.88, 3.22], ["Ta", 1.79, -0.88, 6.12], ["Ta", 3.06, -1.8, 8.46], ["Ta", 10.97, 9.86, 10.83], ["Ta", 3.58, -1.55, 13.02], ["Ta", 0.41, 1.98, 6.21], ["Ta", 1.49, 0.84, 8.51], ["Ta", -0.04, 1.74, 10.96], ["Ta", 1.51, 0.79, 13.35], ["Ta", -0.05, 1.72, 15.78], ["Ta", -4.67, 6.15, 8.47]]}, "notes_on_the_results": {"doubts": ["In the relaxation up to 5 of a cell's atoms on sites moved by over 0.6 Å, so many of its defects may have changed their form, and the name says only how they began."]}, "run_times": ["relaxations with the learned potential PET-MAD, and not DFT, 4 runs (198 atoms): 35 to 1,384 s each on 4 vCPUs (AMD EPYC, Intel Xeon).", "PBEsol relaxation, in VASP, 8 runs (198 atoms): 732 to 6,258 s each on 32 vCPUs (AMD EPYC, Intel Xeon).", "r²SCAN single point with optical matrix elements, in VASP, 6 runs (198 atoms): 1,182 to 3,467 s each on 32 vCPUs (AMD EPYC, Intel Xeon).", "PBEsol single point with optical matrix elements, in VASP, 6 runs (198 atoms): 949 to 2,596 s each on 32 vCPUs (AMD EPYC, Intel Xeon).", "LDA single point with optical matrix elements, in VASP, 6 runs (198 atoms): 1,019 to 2,549 s each on 32 vCPUs (AMD EPYC)."]}